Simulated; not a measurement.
{"formula": "Ag2CdZn3Ga2S8", "space_group": "P1", "property": "spin–orbit splittings at the band edges", "method": {"name": "r²SCAN with spin–orbit coupling", "program": "dft", "known_error": "In our tests on 11 semiconductors with no atom heavier than tellurium, r²SCAN's split-off energies were typically 5% under the measured ones (in Carrier and Wei, arXiv:cond-mat/0403409), while its gaps are usually too narrow, and its spin splittings have had only one test against measurement (Sakano et al., arXiv:1205.3005)."}, "notes": ["The bands, and so the gap, were made self-consistent with spin–orbit coupling, with no atom moved.", "The remaining notes are on the crystal's structure and ground state.", "r²SCAN puts Cu's and Ag's filled d levels too high, so such a compound's gap is typically 0.6 to 1.1 eV too narrow, and can close."], "structure": {"cell": {"a": 6.422, "b": 6.682, "c": 7.917, "alpha": 90.14, "beta": 90.05, "gamma": 89.85}, "sites": [["Ag", "1a", 0, 0, 0], ["Ag", "1a", 0.488, 0.3205, 0.5145], ["Cd", "1a", 0.9904, 0.5001, 0.2603], ["Zn", "1a", 0.4888, 0.8415, 0.2555], ["Zn", "1a", 0.4868, 0.8332, 0.7582], ["Zn", "1a", 0.9889, 0.4997, 0.7579], ["Ga", "1a", 0.4897, 0.3446, 1.0029], ["Ga", "1a", 0.985, 0.988, 0.5136], ["S", "1a", 0.3423, 0.9649, 0.5085], ["S", "1a", 0.3533, 0.5069, 0.7746], ["S", "1a", 0.3851, 0.505, 0.2426], ["S", "1a", 0.3914, 0.0132, 0.0056], ["S", "1a", 0.844, 0.3526, 0.9932], ["S", "1a", 0.8522, 0.8549, 0.2726], ["S", "1a", 0.8528, 0.8232, 0.7412], ["S", "1a", 0.8839, 0.3141, 0.5239]], "relaxed_in": "r²SCAN", "starting_structure": "a calculated one from the Materials Project"}, "values": {"r²SCAN_gap_without_the_coupling_eV": 2.0, "r²SCAN_gap_with_the_coupling_eV": 1.99, "valence_top_at": "Γ", "conduction_bottom_at": "Γ", "valence_spin_splitting_meV": 1, "valence_spin_splitting_coefficient_α_eV_Å": "under 0.05", "conduction_spin_splitting_meV": 0, "conduction_spin_splitting_coefficient_α_eV_Å": "under 0.05"}, "ground_state": {"method": "r²SCAN", "program": "dft", "energy_above_hull_meV_per_atom": 8, "magnetic_order": "none"}, "notes_on_the_results": {"notes": ["Without the coupling, neither edge is a threefold level that lies clear of the other bands, so no split-off energy is given.", "Spins at the valence edge: the band's two branches lie within 1 meV of each other. Near Γ they have no splitting that is linear in k, or one with a coefficient under 0.05 eV Å.", "Spins at the conduction edge: the band's two branches lie within 1 meV of each other. Near Γ they have no splitting that is linear in k, or one with a coefficient under 0.05 eV Å."]}, "run_times": {"this_property": ["r²SCAN+SOC single point with band energies (16 atoms, 36 k-points, with a search for the band edges): 9.3 min on 16 vCPUs (AMD EPYC)."]}}